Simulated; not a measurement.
{"formula": "Rb2KErCl6", "space_group": "P2_1/c", "property": "relaxed structure and formation energy", "method": {"name": "r²SCAN+rVV10", "program": "our DFT code"}, "notes": ["A learned potential took the relaxation's first steps, and DFT finished it. No distortion of lower symmetry was looked for, except any that an order of spins or orbitals brings, so the crystal may be unstable against one.", "The hull is built from a list of measured and predicted phases of these elements, in the same method. Most of those were relaxed by a learned potential and then loosely by DFT, which in a few left the potential's cell as it was.", "A label such as Cl1 counts that element's sites, in the structure's order.", "The formation energy is relative to bcc Rb, bcc K, hcp Er (taken without spin, though weak 5d moments would lower that metal by about 20 meV per atom in r²SCAN with 4f frozen) and Cl₂ molecules.", "Er is calculated as trivalent, with its 4f electrons held in the core, so their moment and levels are left out. Its PAW file is pslibrary's, regenerated with an added f projector that was set by agreement with VASP.", "Holding 4f in the core leaves false steps in formation energy from one lanthanide to the next. The energy above the hull mostly cancels these steps. A frozen 4f shell overstates the lanthanides' contraction. In our r²SCAN tests against measured cells, insulators' volumes were typically 2% too large with Pr or Nd and 1 to 2% too small with Dy to Tm, against 0.5% too large with Y, La or Lu.", "The gap in r²SCAN+rVV10 is usually too narrow, but the 4f levels that are left out, above all Pr's and Tb's, can really lie inside a wide gap, and make the real one narrower still."], "caution": "Some of these results are doubtful; see the notes after them.", "structure": {"cell": {"a": 7.384, "b": 7.921, "c": 12.954, "beta": 124.02}, "sites": [["Rb", "4e", 0.2235, 0.0748, 0.7502], ["K", "2a", 0, 0, 0], ["Er", "2d", 0.5, 0, 0.5], ["Cl", "4e", 0.1634, 0.1758, 0.4534], ["Cl", "4e", 0.2762, 0.7203, 0.4461], ["Cl", "4e", 0.3698, 0.0309, 0.2686]], "relaxed_in": "r²SCAN+rVV10", "before_relaxation": {"source": "a calculated one from the Alexandria database", "space_group": "P2_1/c", "cell": {"a": 7.677, "b": 8.04, "c": 13.363, "beta": 124.68}, "sites": [["Rb", "4e", 0.2254, 0.0651, 0.747], ["K", "2a", 0, 0, 0], ["Er", "2d", 0.5, 0, 0.5], ["Cl", "4e", 0.1766, 0.182, 0.4527], ["Cl", "4e", 0.2666, 0.729, 0.4416], ["Cl", "4e", 0.3746, 0.0362, 0.2727]]}}, "values": {"formation_energy_eV_per_atom": -2.517, "energy_above_hull_meV_per_atom": 7, "band_gap_eV": 6.14, "gap_is_direct": false, "least_direct_gap_eV": 6.23, "density_g_per_cm3": 3.12, "volume_Å3_per_atom": 31.4, "magnetic_order_without_4f_moments": "none", "dimensions_of_bonding": 3, "is_polar": false, "nearest_neighbours_Å": {"Er–Cl": 2.6, "K–Cl": 3.0, "Rb–Cl": 3.26}, "neighbours": {"Rb": "8 Cl at 3.26 to 3.77 Å [1 more Cl at 4.33 Å]", "K": "6 Cl (2 at 3.00, 2 at 3.04 and 2 at 3.05 Å) [KCl₆ octahedron]", "Er": "6 Cl (2 at 2.60 and 4 at 2.61 Å) [ErCl₆ octahedron]", "Cl1": "1 Er at 2.61 Å, 1 K at 3.04 Å and 3 Rb (1 at 3.26, 1 at 3.51 and 1 at 3.70 Å)", "Cl2": "1 Er at 2.61 Å, 1 K at 3.05 Å and 3 Rb (1 at 3.31, 1 at 3.50 and 1 at 3.77 Å)", "Cl3": "1 Er at 2.60 Å, 1 K at 3.00 Å and 2 Rb at 3.26 and 3.27 Å"}, "lowest_mixture_of_other_formulas": [{"formula": "Rb3ErCl6", "space_group": "C2/c", "share_of_atoms": 0.667, "formation_energy_eV_per_atom": -2.529, "structure_is_from": "the Materials Project"}, {"formula": "K2ErCl5", "space_group": "Pnma", "share_of_atoms": 0.267, "formation_energy_eV_per_atom": -2.569, "structure_is_by_analogy": true}, {"formula": "KCl", "space_group": "Fm-3m", "share_of_atoms": 0.067, "formation_energy_eV_per_atom": -2.288, "structure_is_from": "the Materials Project"}], "energy_above_that_mixture_meV_per_atom": 7}, "notes_on_the_results": {"notes": ["Learned potentials relaxed some other structures of this formula and put them higher, and DFT didn't calculate them, so one may still be lower.", "No moments survive from a start with parallel spins.", "The band gap is indirect, from the zone-boundary point k = (0, 0.5, 0.5) to Γ. The least direct gap lies at Γ. Here k is in the reciprocal axes of the conventional cell."], "on_the_method": {"known_error": "On compounds with a large volume per atom in our tests, it missed measured formation enthalpies by 0.06 eV per atom and volumes by 1.7% on average. Its competing phases and elements may have used any of our builds. Put on one zero, their energies agreed within 0.13 meV per atom in nine of ten, but about one magnetic run in fifty ended in another state."}}, "run_times": {"relaxation_and_ground_state": ["The learned potential PET-OMat, first guess at the structure, which DFT may not use (20 atoms): 11 s on 4 vCPUs (AMD EPYC).", "Our DFT code, r²SCAN+rVV10 single point, 2 runs (20 atoms): 6 s (72 k-points) and 14 s (18 k-points, spin-polarised) on 16 vCPUs.", "Our DFT code, r²SCAN+rVV10 relaxation (20 atoms, 18 k-points, 5 steps): 11 s on 16 vCPUs (Intel Xeon).", "Our DFT code, r²SCAN+rVV10 single point with band energies, 2 runs (20 atoms, 18 k-points): 17 s (bands at 34 k-points) and 30 s (bands at 69 k-points) on 16 vCPUs (Intel Xeon).", "Together these used 22 vCPU-minutes."]}}